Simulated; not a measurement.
{"formula": "In3AlN4", "space_group": "Cm", "property": "Pockels effect", "method": {"name": "r²SCAN perturbation theory for χ⁽²⁾, the Raman tensors, the Born charges and the vibrations at Γ, in a clamped cell at 0 K and at low optical frequency", "program": "The DFT code, with our own scripts for combining those by Veithen, Gonze and Ghosez's formula", "known_error": "In our tests on three crystals whose gaps in r²SCAN are under 1.5 eV, CdSe's r was 0.9 times the measured one, GaAs's 1.4 times, and CuCl's had the wrong sign."}, "notes": ["r is in Voigt's notation, with x along a, y along b and z normal to both. Symmetry gives the entries that aren't listed, and all change sign in the inverted crystal.", "Each largest value is over all polarisations of the light and directions of the field. The field's sense, which isn't given, is the one that makes r positive, and its parts' signs follow that.", "A field E changes the refractive index n by −n³rE/2.", "The electrons' and the ions' parts are given for the six largest entries only."], "values": {"largest_r_pm_per_V": 3.7, "largest_n3r_pm_per_V": 64.9, "largest_n3r_over_the_permittivity_along_the_field_pm_per_V": 5.51, "of_the_largest_r": {"light_polarised": "at θ = 61° from z and φ = 82° from x", "field": "at θ = 52° from z and φ = 52° from x", "electrons_part_pm_per_V": 2.9, "ions_part_pm_per_V": 0.81, "clamped_permittivity_along_the_field": 11.9, "vibrations_that_give_most": [{"frequency_cm-1": 489, "part_pm_per_V": 0.39, "kinetic_energy": "74% on N and 23% on Al"}, {"frequency_cm-1": 341, "part_pm_per_V": 0.29, "kinetic_energy": "43% on Al, 29% on In and 27% on N"}, {"frequency_cm-1": 503, "part_pm_per_V": 0.23, "kinetic_energy": "81% on N and 12% on Al"}]}, "of_the_largest_n3r_over_the_permittivity": {"light_polarised": "at θ = 58° from z and φ = 76° from x", "field": "at θ = 54° from z and φ = 67° from x", "refractive_index": 2.6, "r_pm_per_V": 3.67, "electrons_part_pm_per_V": 2.96, "ions_part_pm_per_V": 0.71, "clamped_permittivity_along_the_field": 11.7, "vibrations_that_give_most": [{"frequency_cm-1": 489, "part_pm_per_V": 0.48, "kinetic_energy": "74% on N and 23% on Al"}, {"frequency_cm-1": 341, "part_pm_per_V": 0.25, "kinetic_energy": "43% on Al, 29% on In and 27% on N"}]}, "r_pm_per_V": {"r21": -2.7, "r33": -2.48, "r23": -2.33, "r62": -2.25, "r13": 2.22, "r42": -2.17, "r51": 2.14, "r11": 0.32, "r53": 0.22, "r31": -0.2}, "electrons_parts_pm_per_V": {"r21": -1.75, "r33": -2.08, "r23": -1.85, "r62": -1.69, "r13": 1.12, "r42": -1.82}, "ions_parts_pm_per_V": {"r21": -0.95, "r33": -0.39, "r23": -0.48, "r62": -0.56, "r13": 1.09, "r42": -0.35}, "refractive_indices_for_light_polarised": {"at θ = 35° from z and φ = 180° from x": 2.573, "along b": 2.595, "at θ = 55° from z and φ = 0° from x": 2.629}}, "structure": {"cell": {"a": 12.596, "b": 3.421, "c": 5.952, "beta": 117.86}, "sites": [["In", "2a", 0, 0, 0], ["In", "2a", 0.2424, 0, 0.9055], ["In", "2a", 0.4867, 0, 0.4897], ["Al", "2a", 0.7442, 0, 0.4169], ["N", "2a", 0.1964, 0, 0.2227], ["N", "2a", 0.4326, 0, 0.0973], ["N", "2a", 0.6818, 0, 0.6555], ["N", "2a", 0.9157, 0, 0.5901]], "relaxed_in": "r²SCAN", "starting_structure": "an ordered model of a disordered alloy, made by putting other elements into a structure from the Materials Project or the Crystallography Open Database and relaxing it with the learned potential PET-OMat"}, "ground_state": {"method": "r²SCAN", "program": "dft", "energy_above_hull_meV_per_atom": 69, "magnetic_order": "none"}, "notes_on_the_results": {"notes": ["The electrons' response keeps r²SCAN's own gap, which is about 0.7 eV on its k-mesh, though a mesh can miss the band edges. The cell is clamped, as above its acoustic resonances, so the part that a piezoelectric strain adds is left out.", "The product n³r is largest for about the same light and field as r.", "The remaining notes are on the crystal's structure and ground state.", "At its size, the gap in r²SCAN is typically 20 to 40% too narrow, by our tests, and can be under half the real one."]}, "run_times": {"this_property": ["r²SCAN DFPT Raman tensors and χ⁽²⁾ with their ground state (8 atoms, 196 k-points, 1,008-point k-mesh for the density and further k-points of its own for the field's response): 2.1 min on 16 vCPUs (AMD EPYC).", "r²SCAN DFPT Γ-point phonons, permittivity and Born charges with their ground state (8 atoms, 384 k-points, 384-point k-mesh for the density and further k-points of its own for the field's response): 61 s on 16 vCPUs (AMD EPYC).", "Together these used 49 vCPU-minutes."]}}